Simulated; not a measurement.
{"formula": "C12H16O2", "space_group": "P-1", "property": "relaxed structure and formation energy", "method": {"name": "r²SCAN+rVV10", "program": "dft", "known_error": "On molecular and organic crystals with hydrogen in our tests, none with a Hubbard U, it put 14 formation energies 0.1 eV per atom below their measured enthalpies, and made volumes 5% too small, on average. Its competing phases and elements may have used any of our builds. Put on one zero, their energies agreed within 0.13 meV per atom in nine of ten, but about one magnetic run in fifty ended in another state."}, "notes": ["The hull is built from a list of measured and predicted phases of these elements, in the same method. Most of those were relaxed by a learned potential and then loosely by DFT, which in a few left the potential's cell as it was.", "The formation energy leaves out zero-point energy, which matters with so much hydrogen.", "The cohesive energy is relative to free atoms, and not to free molecules.", "An organic compound can lie far above the hull and still keep, since its bonds change only over high barriers.", "The groups are judged by their atoms' distances, and leave out bonds to metals.", "A label such as C1 counts that element's sites, in the structure's order.", "The formation energy is relative to graphite, H₂ molecules and O₂ molecules.", "Our list of phases has no other structure of this formula, so none was compared.", "In a crystal of molecules, the gap in r²SCAN+rVV10 was typically 35 to 45% narrower than by G₀W₀ in our tests."], "values": {"formation_energy_eV_per_atom": -0.19, "energy_above_hull_meV_per_atom": 152, "cohesive_energy_eV_per_atom": 4.71, "band_gap_eV": 3.56, "gap_is_direct": false, "least_direct_gap_eV": 3.62, "density_g_per_cm3": 1.35, "volume_Å3_per_atom": 7.86, "magnetic_order": "none", "covalent_groups_of_non_metals_per_formula_unit": {"C12H16O2": 1}, "dimensions_of_bonding": 0, "is_polar": false, "nearest_neighbours_Å": {"C–H": 1.09, "C–O": 1.21, "C–C": 1.51}, "neighbours": {"C1, C9, C10 and C11": "2 H at 1.09 to 1.10 Å (106 to 108° apart) and 2 C at 1.51 to 1.55 Å (C–C–C 105 to 107°)", "C2 and C6": "4 C at 1.51 to 1.58 Å", "C3 and C4": "1 H at 1.09 Å and 3 C at 1.51 to 1.58 Å", "C5 and C8": "1 O at 1.21 to 1.22 Å and 2 C at 1.51 Å", "C7 and C12": "3 H at 1.09 to 1.10 Å and 1 C at 1.51 Å", "H1, H2, H3, H4, H5, H6, H7, H8, H9, H10, H11, H12, H13, H14, H15 and H16": "1 C at 1.09 to 1.10 Å", "O1 and O2": "1 C at 1.21 to 1.22 Å"}, "lowest_mixture_of_other_formulas": [{"formula": "CH4", "space_group": "I-43m", "share_of_atoms": 0.5, "formation_energy_eV_per_atom": -0.258, "structure_is_from": "the Materials Project"}, {"formula": "C", "share_of_atoms": 0.3}, {"formula": "H2O", "space_group": "R-3", "share_of_atoms": 0.2, "formation_energy_eV_per_atom": -1.067, "structure_is_from": "the Materials Project"}], "energy_above_that_mixture_meV_per_atom": 152}, "structure": {"cell": {"a": 6.262, "b": 6.733, "c": 12.61, "alpha": 74.24, "beta": 77.62, "gamma": 68.33}, "sites": [["C", "2i", 0.0168, 0.2092, 0.0764], ["C", "2i", 0.0295, 0.7177, 0.6675], ["C", "2i", 0.0409, 0.5523, 0.7806], ["C", "2i", 0.0892, 0.8732, 0.7201], ["C", "2i", 0.1208, 0.9452, 0.2454], ["C", "2i", 0.1421, 0.6906, 0.8269], ["C", "2i", 0.1939, 0.1983, 0.3834], ["C", "2i", 0.1984, 0.3316, 0.7582], ["C", "2i", 0.2169, 0.0195, 0.1266], ["C", "2i", 0.2404, 0.599, 0.5909], ["C", "2i", 0.2721, 0.3566, 0.6343], ["C", "2i", 0.3909, 0.5831, 0.8503], ["H", "2i", 0.0742, 0.3289, 0.0108], ["H", "2i", 0.0815, 0.8537, 0.9603], ["H", "2i", 0.1234, 0.4605, 0.1721], ["H", "2i", 0.1894, 0.0707, 0.4584], ["H", "2i", 0.148, 0.3123, 0.6036], ["H", "2i", 0.2201, 0.3329, 0.406], ["H", "2i", 0.2115, 0.6567, 0.5038], ["H", "2i", 0.2256, 0.937, 0.6716], ["H", "2i", 0.2908, 0.8846, 0.0833], ["H", "2i", 0.3441, 0.1311, 0.3254], ["H", "2i", 0.3629, 0.0692, 0.1307], ["H", "2i", 0.3959, 0.629, 0.5987], ["H", "2i", 0.4029, 0.4534, 0.9256], ["H", "2i", 0.4454, 0.2449, 0.615], ["H", "2i", 0.4515, 0.7055, 0.8646], ["H", "2i", 0.5073, 0.5095, 0.7831], ["O", "2i", 0.202, 0.7685, 0.3058], ["O", "2i", 0.2514, 0.1619, 0.8272]], "relaxed_in": "r²SCAN+rVV10", "before_relaxation": {"source": "a measured one from the Crystallography Open Database", "space_group": "P-1", "cell": {"a": 6.44, "b": 6.855, "c": 12.826, "alpha": 74.61, "beta": 78.45, "gamma": 67.99}, "sites": [["C", "2i", 0.0086, 0.2046, 0.0821], ["C", "2i", 0.0365, 0.7179, 0.6669], ["C", "2i", 0.0475, 0.5581, 0.778], ["C", "2i", 0.0921, 0.8725, 0.7191], ["C", "2i", 0.1128, 0.9473, 0.2479], ["C", "2i", 0.1447, 0.6938, 0.8245], ["C", "2i", 0.1819, 0.1986, 0.385], ["C", "2i", 0.2024, 0.3386, 0.7585], ["C", "2i", 0.2071, 0.0198, 0.1327], ["C", "2i", 0.2417, 0.5992, 0.594], ["C", "2i", 0.2773, 0.3602, 0.6377], ["C", "2i", 0.3884, 0.5876, 0.8483], ["H", "2i", 0.0627, 0.3121, 0.0272], ["H", "2i", 0.0743, 0.8504, 0.9538], ["H", "2i", 0.1046, 0.4421, 0.1849], ["H", "2i", 0.1734, 0.0879, 0.4506], ["H", "2i", 0.1856, 0.3133, 0.6026], ["H", "2i", 0.2043, 0.3176, 0.4046], ["H", "2i", 0.2109, 0.6428, 0.517], ["H", "2i", 0.2227, 0.9175, 0.6798], ["H", "2i", 0.2619, 0.9012, 0.0928], ["H", "2i", 0.3086, 0.1365, 0.3333], ["H", "2i", 0.333, 0.07, 0.1318], ["H", "2i", 0.3767, 0.6312, 0.599], ["H", "2i", 0.3988, 0.4737, 0.9141], ["H", "2i", 0.4379, 0.2721, 0.6242], ["H", "2i", 0.4431, 0.6953, 0.8594], ["H", "2i", 0.4807, 0.5253, 0.7867], ["O", "2i", 0.1892, 0.7711, 0.3064], ["O", "2i", 0.2542, 0.1738, 0.8266]]}}, "measured": ["Measured at 150 K: a = 6.440 Å, b = 6.855 Å, c = 12.826 Å, α = 74.61°, β = 78.45° and γ = 67.99° (Journal of the American Chemical Society, 2008; COD 4111364). The relaxed volume is 6.2% smaller. In the measured cell, the relaxed fractional coordinates put every atom but H within 0.09 Å of its measured place, and every H within 0.25 Å. A measured place of H is often rough, above all where it was found with X-rays, which hardly see H and put it too near the atom that it is bonded to."], "notes_on_the_results": {"notes": ["DFT reaches this structure both by itself and after a learned potential has taken the relaxation's first steps. No distortion of lower symmetry was looked for, except any that an order of spins or orbitals brings, so the crystal may be unstable against one.", "Its volume ends 6% smaller than in the measured structure from which it began. The calculation leaves out thermal and zero-point expansion.", "The strongest bonds, judged by their lengths, form separate C₁₂H₁₆O₂ groups, and the shortest contact between those is H–H at 2.11 Å. Between atoms other than H it is C–O at 3.05 Å.", "No moments survive from a start with parallel spins.", "The band gap is indirect, from the zone-boundary point k = (0, 0, 0.5) to the zone-boundary point k = (0.5, 0, 0). The least direct gap lies at the zone-boundary point k = (0.5, 0, 0). Here k is in the reciprocal axes of the conventional cell."]}, "run_times": {"relaxation_and_ground_state": ["The learned potential PET-MAD, first guess at the structure, which DFT may not use (60 atoms): 55 s on 4 vCPUs (AMD EPYC).", "r²SCAN+rVV10 single point, 2 runs (60 atoms, 24 k-points, spin-polarised): 6 to 17 s each on 16 vCPUs (AMD EPYC).", "r²SCAN+rVV10 relaxation, 4 runs (60 atoms): from 15 s (18 k-points, 8 steps) to 24 s (90 k-points, 2 steps) on 16 vCPUs (AMD EPYC), summing to 78 s.", "r²SCAN+rVV10 single point with band energies, 3 runs (60 atoms, 24 k-points): from 10 s (bands at 30 k-points) to 24 s (bands at 114 k-points) on 16 vCPUs (AMD EPYC), summing to 49 s.", "Together these used 44 vCPU-minutes."]}}